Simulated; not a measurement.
{"material": "amorphous Hf₀.₆Ti₀.₄O₂ on 4H-SiC", "family": "amorphous insulators on GaN and silicon carbide", "design": {"channel": "4H-SiC", "host": "Hf", "guest": "Ti", "share": 0.4, "nitrogen": 0}, "what": "one cell of amorphous Hf₀.₆Ti₀.₄O₂", "formula": "Hf21Ti14O70", "method": "Quenched from the melt with the learned potential PET-MAD, which also gave the vibrations, and relaxed with its cell in r²SCAN (our DFT code). The gap with vibrations is from one snapshot, so its difference from the gap at rest is noisy. A gap is at Γ. It passes over one filled level for every 20 anions, and up to as many empty ones that are spread over fewer than ten atoms. The optical permittivity is from r²SCAN in VASP.", "check_against_measurements": {"summary": "Barriers for holes were compared with 18 photoemission values from three groups, mostly of simple oxides on GaN. A change of insulator within one group's values was 0.63 eV off, against 1.03 eV for predicting no change, but among the metal oxides alone it was hardly better than predicting no change. Barriers for electrons failed the same check (1.6 eV off, no better than no change), and oxynitrides, the interface's own dipole and the other properties are unchecked.", "properties": {"barrier for holes": {"bar": "missed, with an error in a change of 0.63 eV, where 0.5 was allowed and predicting no change gives 1.03", "least_change_taken_as_resolved": "0.65 eV"}}, "failed": {"barrier for electrons": "an error in a change of 1.63 eV, against a bar of 0.50 and 1.60 for predicting no change"}}, "known_limit": "Against 12 measured cases on GaN and SiC, ten of this method's conduction edges were within about 0.8 eV, as often high as low. MgO's was about 3 eV too low, and that of an oxide of Al and Ti 1.5 eV too high. So a change in the barrier for electrons between insulators was no better than predicting none.", "caveats": ["By our own rule, a cell is partly crystallised if its cations' strongest Bragg peak is over half a perfect crystal's. Glassy ones have 0.15 to 0.4 of it, and some lie between.", "The hybrid's gaps of these glasses can miss those of real films by about 2 eV either way. Silica's is 9.9 eV against a measured 8.9 (Afanas'ev and Stesmans, 2000), and MgO's barriers on GaN are 2.3 eV for holes and 0.1 for electrons, against a measured 1.2 and 2.8 (Supardan and colleagues, 2019)."], "quench_ps": 14.4, "partly_crystallised": false, "density_g_cm3": 6.887, "optical_permittivity_zz": 4.455, "gap_ev": {"r2scan": 3.79, "hse06": 5.016, "dielectric_dependent_pbe0": 5.535, "dielectric_dependent_pbe0_with_vibrations": 5.342}, "cations": {"Hf": {"anions_around": 6.333, "median_bond_angstrom": 2.102}, "Ti": {"anions_around": 5.714, "median_bond_angstrom": 1.952}}, "largest_force_left_ev_angstrom": 0.049, "structure_from_learned_potential": {"lattice_angstrom": [[11.02, 0.0, 0.0], [0.0, 11.02, 0.0], [0.0, 0.0, 11.02]], "sites_fractional": [["O", 0.534, 0.9232, 0.0589], ["Hf", 0.5166, 0.3247, 0.0282], ["Hf", 0.1721, 0.1389, 0.135], ["O", 0.3623, 0.4277, 0.7682], ["Hf", 0.4136, 0.6711, 0.4231], ["O", 0.0372, 0.5361, 0.3145], ["O", 0.45, 0.5343, 0.2945], ["Hf", 0.9978, 0.7389, 0.6999], ["O", 0.9241, 0.3029, 0.3586], ["O", 0.3788, 0.8004, 0.7001], ["Hf", 0.012, 0.3849, 0.2201], ["O", 0.1562, 0.7068, 0.5923], ["O", 0.7723, 0.4783, 0.448], ["Hf", 0.5725, 0.7611, 0.1297], ["O", 0.5489, 0.033, 0.2886], ["O", 0.5397, 0.6689, 0.7931], ["O", 0.027, 0.7533, 0.3662], ["O", 0.2769, 0.9598, 0.9244], ["O", 0.8065, 0.7035, 0.7221], ["Hf", 0.3811, 0.6108, 0.7418], ["O", 0.6985, 0.5081, 0.7133], ["O", 0.8333, 0.5568, 0.9183], ["Hf", 0.3055, 0.3726, 0.5978], ["O", 0.3712, 0.4508, 0.0106], ["O", 0.0608, 0.0092, 0.0681], ["O", 0.326, 0.3563, 0.4157], ["O", 0.1247, 0.4724, 0.9865], ["Ti", 0.6763, 0.0313, 0.1136], ["O", 0.2575, 0.6357, 0.8614], ["O", 0.9054, 0.4749, 0.1059], ["O", 0.4948, 0.0149, 0.7952], ["Ti", 0.0316, 0.4432, 0.6731], ["Ti", 0.7411, 0.5159, 0.0714], ["Ti", 0.2377, 0.849, 0.6098], ["O", 0.577, 0.2525, 0.8391], ["O", 0.4374, 0.3046, 0.2022], ["O", 0.2297, 0.5629, 0.1791], ["O", 0.6833, 0.2693, 0.6493], ["Ti", 0.3292, 0.406, 0.2619], ["O", 0.3519, 0.8424, 0.4688], ["Hf", 0.9101, 0.1238, 0.3007], ["O", 0.7561, 0.1257, 0.2145], ["O", 0.6487, 0.4042, 0.159], ["O", 0.9028, 0.3561, 0.6372], ["O", 0.1367, 0.8631, 0.7474], ["O", 0.7268, 0.035, 0.7154], ["Ti", 0.1313, 0.6945, 0.2224], ["Hf", 0.8242, 0.9314, 0.8249], ["O", 0.5847, 0.6099, 0.4708], ["O", 0.4801, 0.7851, 0.2869], ["Ti", 0.0919, 0.601, 0.4573], ["Hf", 0.9444, 0.1576, 0.963], ["O", 0.1348, 0.4549, 0.5386], ["O", 0.6184, 0.8375, 0.6117], ["Ti", 0.0863, 0.9212, 0.363], ["Ti", 0.7045, 0.6383, 0.8384], ["O", 0.0981, 0.0843, 0.3007], ["Hf", 0.4221, 0.0458, 0.9731], ["O", 0.1233, 0.2194, 0.9654], ["O", 0.4178, 0.7014, 0.0538], ["Ti", 0.5557, 0.1569, 0.6941], ["Ti", 0.7135, 0.3517, 0.8013], ["O", 0.2343, 0.6423, 0.3801], ["O", 0.7931, 0.0342, 0.9852], ["O", 0.9682, 0.2161, 0.1421], ["Ti", 0.5417, 0.8499, 0.7505], ["Hf", 0.8446, 0.7671, 0.2781], ["O", 0.7273, 0.8655, 0.1785], ["O", 0.2052, 0.8549, 0.2595], ["Hf", 0.7481, 0.6244, 0.5591], ["O", 0.1554, 0.3391, 0.7313], ["O", 0.9478, 0.607, 0.5637], ["Hf", 0.3799, 0.9464, 0.3043], ["Hf", 0.0001, 0.6037, 0.978], ["O", 0.1523, 0.7321, 0.0422], ["Hf", 0.1131, 0.8961, 0.9343], ["Hf", 0.7901, 0.2994, 0.5027], ["Hf", 0.7537, 0.9573, 0.5489], ["O", 0.8273, 0.1168, 0.4714], ["O", 0.6744, 0.8289, 0.8608], ["O", 0.1832, 0.3176, 0.2036], ["O", 0.7139, 0.6208, 0.233], ["Hf", 0.2388, 0.354, 0.9034], ["O", 0.6636, 0.6552, 0.0133], ["O", 0.3665, 0.5507, 0.5689], ["Ti", 0.5186, 0.15, 0.4], ["O", 0.3666, 0.0938, 0.4081], ["O", 0.3274, 0.047, 0.1504], ["O", 0.7795, 0.7776, 0.4521], ["O", 0.5918, 0.0749, 0.5318], ["Hf", 0.6221, 0.4765, 0.3315], ["O", 0.0278, 0.5706, 0.7848], ["O", 0.6423, 0.4382, 0.9396], ["O", 0.9639, 0.6996, 0.1499], ["O", 0.8434, 0.2808, 0.8772], ["O", 0.571, 0.149, 0.0528], ["O", 0.9145, 0.9402, 0.3251], ["O", 0.1387, 0.948, 0.5119], ["Ti", 0.2933, 0.6084, 0.0234], ["O", 0.8976, 0.894, 0.6474], ["O", 0.6212, 0.3015, 0.4028], ["O", 0.362, 0.2227, 0.9618], ["O", 0.4254, 0.2311, 0.6271], ["O", 0.9608, 0.7807, 0.886], ["O", 0.986, 0.0233, 0.8494]]}, "structure_after_r2scan": {"lattice_angstrom": [[11.035, 0.091, -0.022], [0.091, 10.855, 0.335], [-0.022, 0.335, 11.159]], "sites_fractional": [["O", 0.5411, 0.9256, 0.0454], ["Hf", 0.5086, 0.3264, 0.0586], ["Hf", 0.1798, 0.141, 0.1232], ["O", 0.3773, 0.4153, 0.7796], ["Hf", 0.4114, 0.6649, 0.4248], ["O", 0.0477, 0.5313, 0.3125], ["O", 0.4503, 0.5286, 0.3041], ["Hf", 0.9958, 0.7378, 0.7007], ["O", 0.9276, 0.3057, 0.3465], ["O", 0.3728, 0.794, 0.7044], ["Hf", 0.0224, 0.3914, 0.2048], ["O", 0.1518, 0.7046, 0.5919], ["O", 0.7803, 0.4814, 0.4516], ["Hf", 0.5744, 0.7609, 0.1317], ["O", 0.5518, 0.0279, 0.282], ["O", 0.5373, 0.6668, 0.8038], ["O", 0.023, 0.7477, 0.3663], ["O", 0.2746, 0.9774, 0.921], ["O", 0.8084, 0.6968, 0.7138], ["Hf", 0.3848, 0.6023, 0.7498], ["O", 0.6891, 0.5087, 0.7178], ["O", 0.8273, 0.5535, 0.9178], ["Hf", 0.3055, 0.3703, 0.6144], ["O", 0.3683, 0.452, 0.039], ["O", 0.063, 0.0152, 0.0585], ["O", 0.3142, 0.3603, 0.4273], ["O", 0.1046, 0.47, 0.0221], ["Ti", 0.6815, 0.0322, 0.1058], ["O", 0.258, 0.5888, 0.8725], ["O", 0.8902, 0.4904, 0.1184], ["O", 0.4916, 0.0096, 0.7884], ["Ti", 0.0274, 0.446, 0.6775], ["Ti", 0.7304, 0.5082, 0.0653], ["Ti", 0.2338, 0.8451, 0.6054], ["O", 0.5774, 0.2312, 0.8268], ["O", 0.4459, 0.2876, 0.2347], ["O", 0.2394, 0.5697, 0.1883], ["O", 0.6861, 0.2781, 0.6415], ["Ti", 0.3289, 0.4005, 0.2758], ["O", 0.3506, 0.8366, 0.4687], ["Hf", 0.9112, 0.13, 0.2907], ["O", 0.7582, 0.1285, 0.2026], ["O", 0.6357, 0.4126, 0.1696], ["O", 0.9183, 0.3434, 0.6306], ["O", 0.1374, 0.8577, 0.7464], ["O", 0.7212, 0.0379, 0.7051], ["Ti", 0.13, 0.6946, 0.2257], ["Hf", 0.8264, 0.942, 0.8215], ["O", 0.5839, 0.6069, 0.4757], ["O", 0.4745, 0.782, 0.2821], ["Ti", 0.0899, 0.5949, 0.4577], ["Hf", 0.9496, 0.1626, 0.9588], ["O", 0.1349, 0.4514, 0.5466], ["O", 0.6098, 0.8385, 0.6094], ["Ti", 0.0842, 0.9195, 0.3558], ["Ti", 0.706, 0.6434, 0.835], ["O", 0.1, 0.0821, 0.2879], ["Hf", 0.4277, 0.0544, 0.9602], ["O", 0.1224, 0.2327, 0.9597], ["O", 0.4196, 0.711, 0.0468], ["Ti", 0.5633, 0.155, 0.6807], ["Ti", 0.6993, 0.3437, 0.8001], ["O", 0.2326, 0.6389, 0.3863], ["O", 0.7942, 0.0382, 0.9779], ["O", 0.9709, 0.2263, 0.1325], ["Ti", 0.5364, 0.8482, 0.7475], ["Hf", 0.844, 0.7667, 0.2791], ["O", 0.7269, 0.8672, 0.1736], ["O", 0.2023, 0.8506, 0.2572], ["Hf", 0.747, 0.6195, 0.5612], ["O", 0.162, 0.3527, 0.7453], ["O", 0.9519, 0.5983, 0.5734], ["Hf", 0.3824, 0.9481, 0.3034], ["Hf", 0.9886, 0.6101, 0.9836], ["O", 0.1531, 0.7337, 0.0313], ["Hf", 0.115, 0.905, 0.9251], ["Hf", 0.8027, 0.2949, 0.4991], ["Hf", 0.7494, 0.957, 0.5445], ["O", 0.8338, 0.1116, 0.4627], ["O", 0.682, 0.8258, 0.8483], ["O", 0.1936, 0.3117, 0.2039], ["O", 0.7084, 0.6322, 0.2395], ["Hf", 0.2382, 0.376, 0.9146], ["O", 0.6569, 0.6526, 0.0133], ["O", 0.3683, 0.5494, 0.5807], ["Ti", 0.5227, 0.155, 0.3767], ["O", 0.3741, 0.0956, 0.4006], ["O", 0.3312, 0.0393, 0.1454], ["O", 0.78, 0.7799, 0.4531], ["O", 0.5961, 0.082, 0.5185], ["Hf", 0.6273, 0.4828, 0.3388], ["O", 0.0262, 0.5702, 0.7968], ["O", 0.6372, 0.4171, 0.9495], ["O", 0.9674, 0.7091, 0.1511], ["O", 0.8405, 0.2839, 0.8683], ["O", 0.5669, 0.1522, 0.0521], ["O", 0.9155, 0.9406, 0.3114], ["O", 0.1332, 0.9453, 0.5038], ["Ti", 0.2948, 0.618, 0.0338], ["O", 0.8944, 0.8981, 0.6496], ["O", 0.6374, 0.3024, 0.3991], ["O", 0.3541, 0.2313, 0.9797], ["O", 0.4228, 0.2272, 0.6259], ["O", 0.954, 0.7877, 0.8831], ["O", 0.9878, 0.0347, 0.8411]]}, "run_times": ["r²SCAN and HSE06 on the channel's crystal in our DFT code (8 atoms): 8 s on 16 vCPUs (Intel Xeon).", "melt, quench and vibrations of the glass with PET-MAD, 6 runs (105 atoms): 1,919 to 3,175 s each on 4 vCPUs (AMD EPYC).", "r²SCAN relaxation of the glass in our DFT code, 6 runs (105 atoms): 136 to 359 s each on 16 vCPUs (AMD EPYC).", "levels of the glass in our DFT code, once with HSE06 and twice with dielectric-dependent PBE0, 6 runs (105 atoms): 445 to 846 s each on 16 vCPUs (AMD EPYC, Intel Xeon).", "melt and quench of the insulator on the channel with PET-MAD, 10 runs (270 atoms): 903 to 2,953 s each on 16 vCPUs (AMD EPYC, Intel Xeon).", "r²SCAN relaxation of the stack in our DFT code, 10 runs (366 atoms): 216 to 554 s each on 16 vCPUs (AMD EPYC, Intel Xeon)."]}